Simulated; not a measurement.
{"fragment": "O", "formula": "O", "covered_by": "AlCl*, 6 in the cell, or 6.6 a nm²", "face": "CoAl(110)", "about": "Part of a network of reactions for the thermal atomic layer deposition of CoAl on itself. The slab was cut from the crystal at rev-vdW-DF2's lattice (a = 2.839 Å), and is 6.2 Å thick, with its lowest 50% of atoms held and Al and Co outermost. It's the face that NiAl and RhAl have lowest in rev-vdW-DF2, and its surface energy is 5% above that of CoAl's own lowest, (210), at the middle of the film's range of chemical potentials. In rev-vdW-DF2's tests of this slab with Cl, CO and an adatom, a finer k-mesh than the energies' moved an energy of adsorption by up to 0.02 eV (0.8%), a wider cell (where the site was the same) by 0.006 eV (0.3%), and more held layers by 0.04 eV (1.9%), where the percentages are of those energies' mean size. The clean slab has no moment in rev-vdW-DF2, but r²SCAN+rVV10 has a magnetic state that is 41 meV an atom lower, which isn't used.", "method": "Plane-wave PAW DFT in our DFT code. rev-vdW-DF2 made the structures and vibrations, from starts that learned potentials proposed, and r²SCAN+rVV10, optB88-vdW and RPBE are single points on those structures. optB88-vdW is close kin to rev-vdW-DF2, so their agreement shows little. RPBE has no dispersion, so it binds large fragments too weakly, to the slab and to each other. A star marks what is adsorbed. Energies are electronic, with no zero-point energy unless they say so. PET-MAD ran with D3 dispersion. The slab is Al32Co32, with its lowest 32 atoms held, in a cell of 0.91 nm² by 22.5 Å, with a dipole correction. Its k-mesh is 2×2 shifted for structures and 3×3 shifted for energies, which are extrapolated from a Gaussian smearing of 0.2 eV. Each energy had a search for lower electronic states. rev-vdW-DF2's also tested for a magnet, and the other methods have spin only where it found one. In a bond or a structure the slab's atoms are marked (s) and the layer's (l), and z is from the slab's highest atom under the layer alone. Atoms count as bonded within 1.22 times the sum of their covalent radii plus 0.1 Å, and hollows of different stacking aren't told apart. Wavenumbers are with the slab held still, so by the reduced mass the stretch of a bond to one of its atoms is too low, by up to about half where that atom is much the lighter. The layer is held still too, so the stretch of a heavy atom's bond to one of its light atoms can be several times too low. The layer's copies are spectators, and whatever the equation names is added to them. Every structure has that same count, which stay whole on the slab but are arranged anew, and its energy is taken against the layer alone, as its own search arranged it, which needn't be the lowest way. What is added can squeeze the spectators into the rest of a small cell, which can cost more than on a wide face at this coverage. Only a metal atom that is added, bare or in a complex, may bond to spectators, and not if one of its ligands is their like. Any other bond to one counts as another species, and so as another step. Whether such a layer would form, or last at a process's temperature, isn't tested here.", "the_layer_alone_in_rev-vdW-DF2": {"copies_by_their_bonds": {"Al to 2 Al and 2 Co": 6}, "contacts_of_bonding_length_between_copies": {"Al–Cl": 6, "Al–Al": 4}}, "known_errors": ["Against 9 binding energies of H, O and small molecules on Ru, Rh and Ir, derived from measurements, the mean absolute error was 0.33 eV (29% of the mean size) in rev-vdW-DF2, 0.49 (43%) in r²SCAN+rVV10, 0.33 (29%) in optB88-vdW and 0.29 (25%) in RPBE. In rev-vdW-DF2, all of them were too strong. RPBE's error is mostly that of NH₃ and two alkanes, which it binds too weakly or not at all. In rev-vdW-DF2, 7 differences between them of over 0.2 eV (0.61 on average) were 25% off, and 100% had the right sign. So rev-vdW-DF2 missed our pass mark (0.2 eV and 25%, with differences under 50% off and 85% right in sign). Trends between faces are barely tested. No measured case had a halogen, a precursor or a large ligand, or was on Mo or a compound.", "That check is of clean faces. Among spectators only two values were checked, water's binding among O on Ru and CO's barrier to burning among O on Rh (with 0.44 of a layer, against the measured 0.5), and the mean absolute error was 0.18 eV (20% of the mean size) in rev-vdW-DF2, 0.33 (37%) in r²SCAN+rVV10, 0.18 (21%) in optB88-vdW and 0.27 (30%) in RPBE. These are too few for a pass.", "A lower arrangement may exist. A fragment that is no step's reactant has seldom had such a start.", "Of 161 random states and tops on covered faces, a search twice as long from another seed found one lower by over 0.1 eV for 29 (18%), by 1.12 eV at most, and only a higher one for 25. It found one for 1 of the 2 that had none.", "In 14 random cases with no spin in the narrower cells, VASP's r²SCAN+rVV10 gave the saddles' heights over their two ends within 0.008 eV of this program's on average (1.0% of their mean size), and 0.04 eV at worst."], "search": "The learned potential PET-MAD relaxed 72 starts, and then 32 changes to the lowest. Some were set aside, as it bonded to a spectator (47 starts); a spectator broke up (2 starts); a spectator rose out of contact with the slab (1 start). Another learned potential relaxed the lowest again. DFT relaxed 3 of the proposed structures.", "reaction": "H2O(g) → O* + H2(g)", "its_energy_eV": {"covered": {"rev-vdW-DF2": -0.65, "r²SCAN+rVV10": -0.72, "optB88-vdW": -0.81, "RPBE": -0.14, "range": "0.67 eV, 116% of their mean size (0.16 eV without RPBE)", "signs": "agree"}, "clean": {"rev-vdW-DF2": -0.77, "r²SCAN+rVV10": -0.83, "optB88-vdW": -0.92, "RPBE": -0.31}}, "rise_from_the_clean_face_eV": {"rev-vdW-DF2": 0.12, "r²SCAN+rVV10": 0.11, "optB88-vdW": 0.11, "RPBE": 0.17, "range": "0.06 eV, 47% of their mean size (0.01 eV without RPBE)", "signs": "agree"}, "in_rev-vdW-DF2": {"bonded": "O to 2 Al and 1 Co", "bonded_on_the_clean_face": "O to 2 Al and 1 Co", "bonds_to_the_slab_Å": {"O1–Al(s)": [1.83, 1.83], "O1–Co(s)": [1.93]}, "bader_charge_e": -1.5, "work_function_eV": {"the_layer_alone": 4.66, "with_it": 4.68}, "wavenumbers_cm-1": "349 464 490", "to_the_nearest_spectators_Å": ["O1–Al(l) 3.37", "O1–Al(l) 3.37", "O1–Al(l) 4.35"], "structure_Å": "O1 0.00 0.00 1.04; Al(s) 1.29 0.84 0.06; Al(s) -0.37 -1.50 0.06; Co(s) -1.21 0.85 -0.20; Al(l) 1.60 -2.84 1.88; Al(l) 3.21 -0.56 1.88; Al(l) -3.46 -2.54 1.73"}, "run_times": ["a search for a fragment's layers with the learned potential PET-MAD (84 atoms): 1,362 s on 16 vCPUs (AMD EPYC).", "anneals by molecular dynamics, and relaxations with a learned potential, and not DFT (76 atoms): 79 s on one shared H100.", "relaxations with a learned potential, and not DFT, 2 runs (76 to 77 atoms): 1 s each on one shared H100.", "rev-vdW-DF2 relaxation of a slab in our DFT code, 8 runs (76 to 77 atoms): 34 to 90 s each on 16 vCPUs (AMD EPYC, Intel Xeon).", "rev-vdW-DF2 single point on a slab in our DFT code, with a search for lower electronic states, 3 runs (76 to 77 atoms): 43 to 872 s each on 16 vCPUs (AMD EPYC, Intel Xeon).", "a search for a fragment's poses with the learned potential PET-MAD (65 atoms): 69 s on 16 vCPUs (AMD EPYC).", "a search for a fragment's poses among spectators with the learned potential PET-MAD (77 atoms): 465 s on 16 vCPUs (AMD EPYC).", "r²SCAN+rVV10 single point on a slab in our DFT code, with a search for lower electronic states, 2 runs (76 to 77 atoms): 75 to 124 s each on 16 vCPUs (AMD EPYC).", "optB88-vdW single point on a slab in our DFT code, with a search for lower electronic states, 2 runs (76 to 77 atoms): 28 to 55 s each on 16 vCPUs (AMD EPYC).", "RPBE single point on a slab in our DFT code, with a search for lower electronic states, 2 runs (76 to 77 atoms): 39 to 79 s each on 16 vCPUs (AMD EPYC, Intel Xeon).", "rev-vdW-DF2 force constants of an adsorbate by finite differences in our DFT code (77 atoms): 133 s on 16 vCPUs (Intel Xeon)."]}